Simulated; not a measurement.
{"formula": "Ba3MnN3", "space_group": "P6_3/m", "property": "phonon spectrum", "method": {"name": "harmonic phonons by finite displacements in r²SCAN", "program": "The DFT code for the forces and phonopy 4.13 for the interpolation, with our own scripts for the force constants and sums", "known_error": "Our tests against measurement had no spectrum whose electrons changed their state."}, "notes": ["The remaining notes are on the crystal's structure and ground state.", "r²SCAN can give a metal moments that are too large, or that the real one lacks, and can choose the wrong order."], "caution": "Some of these results are doubtful; see the notes after them.", "values": {"has_imaginary_modes": null, "highest_frequency_cm-1": null, "mean_frequency_cm-1": null, "zero_point_energy_meV_per_atom": null, "vibrational_entropy_J_per_K_mol_atoms": null, "isochoric_heat_capacity_J_per_K_mol_atoms": null}, "structure": {"cell": {"a": 8.192, "c": 5.48}, "sites": [["Ba", "6h", 0.3626, 0.0834, 0.25], ["Mn", "2c", "1/3", "2/3", 0.25], ["N", "6h", 0.1331, 0.6829, 0.25]], "relaxed_in": "r²SCAN", "starting_structure": "a calculated one from the Materials Project"}, "ground_state": {"method": "r²SCAN", "program": "dft", "energy_above_hull_meV_per_atom": 0, "magnetic_order": "antiferromagnetic"}, "notes_on_the_results": {"notes": ["The spectrum isn't settled, since shifts of the atoms by about 0.003 Å changed the energy or the moments by more than harmonic forces allow.", "So the following numbers, which the forces give all the same, don't count as values. They may be far off, and show neither that the crystal is stable nor that it would distort. They were found by frozen waves at 4 distinct wavevectors, interpolated by phonopy from a superlattice that is at least 10 Å across. The lowest mode is 866i cm⁻¹ at A.", "At Γ the optical modes are at 3, 71, 72 (×2), 83 (×2), 87 (×2), 89, 93 (×2), 98 (×2), 100, 107, 120, 160, 164 (×2), 168 (×2), 213, 215 (×2), 228 (×2), 230, 306, 309, 353 (×2), 361 (×2), 620, 688 (×2), 703 (×2) and 736 cm⁻¹. No mode elsewhere is higher.", "On the zone's boundary, where a wave doubles the cell, the lowest mode at each point is 866i cm⁻¹ at A, 838i cm⁻¹ at L and 40 cm⁻¹ at M.", "With every imaginary mode, which is 6.6% of all, taken as a real one of the same size, the sums over the zone give a mean frequency of 234 cm⁻¹, a zero-point energy of 43.6 meV per atom, and at 298 K an entropy of 32.0 and a heat capacity of 21.6 J/(K·mol of atoms). The lowest gap in the spectrum runs from 361 to 403 cm⁻¹.", "The remaining notes are on the crystal's structure and ground state.", "Without a U, r²SCAN may turn an insulating nitride with moments into a metal: in our tests HSE06 opened a gap of over 0.3 eV in 12 of 40 such metals."]}, "run_times": {"this_property": ["r²SCAN single point, 40 runs (spin-polarised): from 33 s (14 atoms, 360 k-points) to 33 min (28 atoms, 180 k-points) on 16 vCPUs, summing to 8.1 h.", "phonopy, phonon spectrum and thermal properties from given force constants (14 atoms): 2 s on 4 vCPUs (AMD EPYC).", "Together these used 129 vCPU-hours."]}}